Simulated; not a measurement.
{"formula": "C8H14CdO12", "space_group": "P-1", "property": "band gap", "method": {"name": "HSE06, without phonons or spin–orbit coupling, but for the values that name the coupling", "program": "dft", "known_error": "In our tests on crystals of molecules or rare-gas atoms, HSE06's gap was 2 to 4.6 eV narrower than our G₀W₀'s and 3.8 narrower than one measured band gap, though 0.3 above one edge of absorption."}, "notes": ["Coordinates of k are in the reciprocal axes of the conventional cell."], "values": {"band_gap_eV": 4.55, "gap_type": "indirect", "valence_top_at": "zone-boundary point k = (0, 0.5, 0)", "conduction_bottom_at": "Γ", "least_direct_gap_eV": 4.58, "least_direct_gap_at": "Γ", "band_gap_with_spin_orbit_eV": 4.55}, "structure": {"cell": {"a": 5.252, "b": 7.191, "c": 9.396, "alpha": 110.02, "beta": 107.37, "gamma": 89.34}, "sites": [["Cd", "1a", 0, 0, 0], ["H", "2i", 0.2073, 0.733, 0.2943], ["H", "2i", 0.2291, 0.3601, 0.0127], ["H", "2i", 0.2529, 0.3633, 0.5168], ["H", "2i", 0.3381, 0.7181, 0.0329], ["H", "2i", 0.397, 0.3616, 0.1826], ["H", "2i", 0.3675, 0.9047, 0.5718], ["H", "2i", 0.5162, 0.9183, 0.1445], ["C", "2i", 0.0482, 0.8286, 0.6466], ["C", "2i", 0.0843, 0.7168, 0.3648], ["C", "2i", 0.1745, 0.8163, 0.5227], ["C", "2i", 0.1667, 0.4182, 0.7342], ["O", "2i", 0.1695, 0.9388, 0.7864], ["O", "2i", 0.1801, 0.2676, 0.3881], ["O", "2i", 0.2107, 0.4837, 0.8811], ["O", "2i", 0.2715, 0.2789, 0.08], ["O", "2i", 0.3412, 0.8457, 0.1172], ["O", "2i", 0.3236, 0.4652, 0.6673]], "relaxed_in": "r²SCAN+rVV10", "starting_structure": "a measured one from the Crystallography Open Database"}, "ground_state": {"method": "r²SCAN+rVV10", "program": "dft", "energy_above_hull_meV_per_atom": 124, "band_gap_eV": 3.21, "magnetic_order": "none"}, "notes_on_the_results": {"notes": ["Spin–orbit coupling doesn't change the gap in r²SCAN on this structure, and so is taken not to change HSE06's.", "The remaining notes are on the crystal's structure and ground state.", "Its volume ends 7% smaller than in the measured structure from which it began. The calculation leaves out thermal and zero-point expansion."]}, "run_times": {"this_property": ["HSE06 single point with band energies (35 atoms, 20 k-points, bands at 6 k-points): 18 s on 16 vCPUs (AMD EPYC).", "r²SCAN single point, 2 runs (35 atoms): 4 s (45 k-points) and 11 s (140 k-points) on 16 vCPUs (AMD EPYC).", "r²SCAN single point with band energies, 2 runs (35 atoms, 45 k-points): 8 s (bands at 149 k-points) and 8 s (bands at 29 k-points) on 16 vCPUs (AMD EPYC).", "r²SCAN+SOC single point with band energies (35 atoms, 45 k-points, with a search for the band edges over many further k-points): 14 s on 16 vCPUs (AMD EPYC).", "Together these used 17 vCPU-minutes.", "Of these, the runs added for a study of the band edges with spin–orbit coupling (methods run: r²SCAN, r²SCAN+SOC) used 12 vCPU-minutes.", "A calculation may also rest on runs that weren't added for it."]}}